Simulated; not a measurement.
{"formula": "Ce5B2N6", "space_group": "C2/m", "property": "relaxed structure and formation energy", "method": {"name": "r²SCAN", "program": "dft", "known_error": "On compounds other than oxides and halides in our tests, it missed measured formation enthalpies by 0.06 eV per atom and volumes by 1.6% on average."}, "notes": ["A learned potential took the relaxation's first steps, and DFT finished it. No distortion of lower symmetry was looked for, except any that an order of spins or orbitals brings, so the crystal may be unstable against one.", "The hull is built from a list of measured and predicted phases of these elements, in the same method. Most of those were relaxed by a learned potential and then loosely by DFT, which in a few left the potential's cell as it was.", "The states at the Fermi level are averaged over about 0.1 eV.", "A label such as Ce1 counts that element's sites, in the structure's order.", "The formation energy is relative to fcc Ce, α-rhombohedral B and N₂ molecules.", "Our list of phases has no other structure of this formula, so none was compared.", "r²SCAN leaves the 4f electron of trivalent Ce at the Fermi level, which can make an insulator a metal. A partly filled 4f shell has several states in r²SCAN, and a calculation can end in one that is up to 0.1 eV per atom above the lowest.", "r²SCAN can give a metal moments that are too large, or that the real one lacks, and can choose the wrong order.", "The moment on Ce is the spin alone, without the orbital moment, which opposes the spin and is usually larger."], "caution": "Some of these results are doubtful; see the notes after them.", "structure": {"cell": {"a": 12.173, "b": 3.576, "c": 8.795, "beta": 105.8}, "sites": [["Ce", "2a", 0, 0, 0], ["Ce", "4i", 0.3082, 0, 0.1828], ["Ce", "4i", 0.377, 0, 0.6248], ["B", "4i", 0.0547, 0, 0.588], ["N", "4i", 0.0277, 0, 0.7427], ["N", "4i", 0.1755, 0, 0.5836], ["N", "4i", 0.3462, 0, 0.9215]], "relaxed_in": "r²SCAN", "before_relaxation": {"source": "a calculated one, made by putting other elements into a structure from the Materials Project or the Crystallography Open Database and relaxing it with the learned potential PET-OMat", "space_group": "C2/m", "cell": {"a": 12.091, "b": 3.577, "c": 8.766, "beta": 106.07}, "sites": [["Ce", "2a", 0, 0, 0], ["Ce", "4i", 0.3093, 0, 0.1839], ["Ce", "4i", 0.3784, 0, 0.6236], ["B", "4i", 0.0553, 0, 0.5889], ["N", "4i", 0.0281, 0, 0.745], ["N", "4i", 0.1778, 0, 0.5855], ["N", "4i", 0.3454, 0, 0.923]]}}, "values": {"formation_energy_eV_per_atom": -1.598, "energy_above_hull_meV_per_atom": 0, "cohesive_energy_eV_per_atom": 6.29, "band_gap_eV": 0.0, "states_at_fermi_level_per_eV_per_atom": 0.71, "unenhanced_sommerfeld_coefficient_mJ_per_K2_per_mol_of_atoms": 1.68, "density_g_per_cm3": 7.27, "volume_Å3_per_atom": 14.17, "magnetic_order": "ferromagnetic", "kind_of_order_is_decided_in_this_method": false, "net_moment_μB_per_formula_unit": 4.01, "dimensions_of_bonding": 3, "is_polar": false, "nearest_neighbours_Å": {"B–N": 1.48, "Ce–N": 2.38}, "neighbours": {"Ce1": "6 N (2 at 2.38 and 4 at 2.54 Å) and 12 Ce at 3.58 to 3.69 Å [CeN₆ octahedron]", "Ce2": "7 N at 2.46 to 2.69 Å, 2 B at 2.87 Å and 11 Ce at 3.58 to 3.75 Å", "Ce3": "6 N at 2.38 to 2.74 Å, 4 B (2 at 2.87 and 2 at 2.89 Å) and 10 Ce at 3.58 to 3.75 Å", "B": "2 N at 1.48 Å (120° apart) and 1 B at 1.75 Å", "N1 and N2": "1 B at 1.48 Å and 5 Ce at 2.38 to 2.69 Å", "N3": "6 Ce at 2.46 to 2.74 Å"}, "lowest_mixture_of_other_formulas": [{"formula": "Ce3B2N4", "space_group": "Immm", "share_of_atoms": 0.692, "formation_energy_eV_per_atom": -1.551, "structure_is_from": "the Materials Project"}, {"formula": "CeN", "space_group": "Fm-3m", "share_of_atoms": 0.308, "formation_energy_eV_per_atom": -1.7, "structure_is_from": "the Materials Project"}], "energy_above_that_mixture_meV_per_atom": -1}, "notes_on_the_results": {"notes": ["Through its 6 N, Ce1 shares edges with 12 Ce, and corners with 4 Ce (Ce–N–Ce 175°). Through its 7 N, Ce2 shares faces with 2 Ce, edges with 9 Ce, and corners with 7 Ce. Through its 6 N, Ce3 shares edges with 10 Ce, and corners with 5 Ce (Ce–N–Ce 169 to 177°). That count leaves out B.", "The relaxed crystal is itself among the listed phases, one built by analogy with a form of La₅B₂N₆.", "The magnetic order is undecided, since the lowest states are too close to rank with confidence."]}, "run_times": {"relaxation_and_ground_state": ["The learned potential PET-MAD, first guess at the structure, which DFT may not use (13 atoms): 12 s on 4 vCPUs (Intel Xeon).", "r²SCAN single point, 17 runs: from 32 s (13 atoms, 180 k-points, light settings) to 13 min (26 atoms, 120 k-points, spin-polarised, light settings) on 4 vCPUs, summing to 85 min.", "r²SCAN single point, 21 runs (spin-polarised): from 25 s (26 atoms, 100 k-points, light settings) to 6.4 min (26 atoms, 120 k-points, light settings) on 16 vCPUs (AMD EPYC), summing to 30 min.", "r²SCAN single point, 4 runs (spin-polarised): from 12 s (26 atoms, 108 k-points, light settings) to 59 s (26 atoms, 90 k-points, light settings) on one H100 GPU, summing to 2.3 min.", "r²SCAN single point, 2 runs (52 atoms, spin-polarised): 21 min (192 k-points) and 31 min (72 k-points, light settings) on 32 vCPUs (Intel Xeon).", "r²SCAN relaxation (13 atoms, 225 k-points, spin-polarised, 7 steps): 26 min on 4 vCPUs (Intel Xeon Platinum 8375C).", "r²SCAN relaxation (26 atoms, 135 k-points, spin-polarised, 6 steps): 4.2 min on 16 vCPUs (AMD EPYC).", "r²SCAN relaxation (52 atoms, 60 k-points, spin-polarised, 8 steps): 3.9 min on one H100 GPU.", "r²SCAN single point with band energies (13 atoms, 768 k-points, bands at 327 k-points, spin-polarised): 2.0 min on 16 vCPUs (AMD EPYC).", "Together these used 45 vCPU-hours and 6.1 min of an H100."]}}